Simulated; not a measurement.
{"formula": "YCoO3", "space_group": "Pnma", "property": "electronic permittivity and Born charges", "method": {"name": "HSE06 perturbation theory, with the ions held, on the structure from r²SCAN+U (U = 2.3 eV on Co)", "program": "dft", "known_error": "In our tests of HSE06 on 19 crystals without moments, the electronic permittivity was typically 2% from the measured one, and at worst 35% too low."}, "notes": ["Those differ slightly, which adds to the error of any difference between the runs, and can by itself fail a check.", "The indices and the reflectance, at normal incidence, hold well below the gap and above the vibrations, and the polarisability is by Clausius and Mossotti's relation. A single permittivity is a mean over directions, and the single index and the reflectance follow from the mean electronic permittivity. The principal indices are listed lowest first, and the birefringence is their spread.", "Tensors have x along a and y in the plane of a and b, and a Born tensor is that of the atom at its site's listed position, with a row for each direction of the field. An element's sites are numbered in the structure's order.", "The structure's stability wasn't tested in HSE06.", "The remaining notes are on the crystal's structure and ground state.", "A real form can lie above another if it is made at high pressure or temperature. DFT can also misrank two forms, as r²SCAN puts rutile above anatase, and hcp Co above bcc.", "In a compound of low-spin Fe, Co or Ni without moments, the gap in r²SCAN+U can be too wide as well as too narrow."], "caution": "The crystal's structure or ground state is in some doubt; see the notes after the results.", "values": {"electronic_permittivity": 5.61, "refractive_index": 2.37, "principal_refractive_indices": [2.351, 2.357, 2.4], "birefringence": 0.049, "reflectance_below_the_gap": 0.165, "electronic_polarisability_Å3_per_formula_unit": 7.41, "electronic_permittivity_tensor": [[5.76, 0, 0], [0, 5.53, 0], [0, 0, 5.55]], "born_charges_e": [{"site": "Y", "mean": 3.88, "tensor": [[3.91, 0, 0.18], [0, 3.76, 0], [0.27, 0, 3.97]]}, {"site": "Co", "mean": 2.92, "tensor": [[3.13, -0.16, -0.48], [-0.35, 2.92, -0.57], [0.44, 0.64, 2.7]]}, {"site": "O1", "mean": -2.25, "tensor": [[-1.67, 0, -0.36], [0, -3.27, 0], [-0.29, 0, -1.82]]}, {"site": "O2", "mean": -2.27, "tensor": [[-2.69, 0.08, 0.79], [0.03, -1.71, -0.14], [0.78, -0.21, -2.43]]}]}, "structure": {"cell": {"a": 5.404, "b": 7.372, "c": 5.145}, "sites": [["Y", "4c", 0.0678, 0.25, 0.4825], ["Co", "4a", 0, 0, 0], ["O", "4c", 0.4737, 0.25, 0.5961], ["O", "8d", 0.2004, 0.5488, 0.6956]], "relaxed_in": "r²SCAN+U (U = 2.3 eV on Co)", "starting_structure": "a calculated one from the Materials Project"}, "ground_state": {"method": "r²SCAN+U", "program": "dft", "energy_above_hull_meV_per_atom": 17, "magnetic_order": "none"}, "notes_on_the_results": {"notes": ["The remaining notes are on the crystal's structure and ground state.", "The crystal lies 17 meV per atom above another structure of this formula, one from our own calculations in space group P2_1/m."]}, "run_times": {"this_property": ["HSE06 single point (20 atoms, 24 k-points): 18 s on 16 vCPUs (AMD EPYC).", "HSE06 DFPT permittivity and Born charges with their ground state (20 atoms, 24 k-points): 7.1 min on 16 vCPUs (AMD EPYC).", "HSE06 DFPT permittivity and Born charges with their ground state (20 atoms, 96 k-points): 14 min on 32 vCPUs (AMD EPYC).", "r²SCAN DFPT permittivity and Born charges with their ground state (20 atoms, 24 k-points): 44 s on 16 vCPUs (AMD EPYC).", "r²SCAN DFPT permittivity and Born charges with their ground state (20 atoms, 72 k-points, further k-points of its own for the field's response): 46 s on 16 vCPUs (AMD EPYC).", "Together these used 10 vCPU-hours."]}}